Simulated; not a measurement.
{"material": "amorphous Si oxynitride with 75% N", "nominal_atomic_percent": {"N": 44.44, "O": 14.81, "Si": 40.74}, "how_its_cells_were_made": "The learned potential PET-MAD-S 1.6 cooled 6 melts of about 102 atoms (starting temperature 3800 to 4300 K) at 84 to 94 K/ps, with its pressure corrected to DFT's, to 45% of their starting temperature, and then to 300 K in a few ps. VASP, in r²SCAN+rVV10 without spin, then relaxed each glass's atoms and volume at 0 K. Springs kept the hot anions from pairing. So fast a quench leaves more disorder than a real glass has, and the composition may really crystallise or unmix.", "cell": "Number 5 of 6. One cell's values scatter about the glass's.", "atoms_in_the_cell": {"N": 46, "O": 15, "Si": 42}, "structure": {"method": "A learned potential's quench, last relaxed in r²SCAN+rVV10 by our DFT code.", "cubic_cell_side_angstrom": 10.756, "positions_angstrom": {"N": [[5.39, 4.19, 10.68], [6.71, 1.05, 10.61], [5.62, 8.46, 4.23], [3.69, 10.59, 4.35], [0.85, 2.78, 10.4], [1.19, 0.49, 5.66], [10.65, 9.62, 1.87], [7.66, 0.91, 2.11], [5.73, 9.81, 2.18], [9.81, 7.24, 0.94], [10.13, 9.52, 9.81], [2.01, 4.33, 2.07], [7.71, 9.22, 0.24], [7.84, 10.72, 8.4], [10.36, 8.06, 3.77], [5.95, 5.94, 8.36], [6.49, 9.69, 6.51], [1.43, 0.06, 10.49], [8.17, 9.79, 3.78], [1.48, 7.88, 9.95], [10.35, 2.74, 5.42], [8.07, 3.38, 0.58], [10.13, 6.83, 6.4], [8.52, 2.5, 8.79], [7.46, 7.52, 2.41], [6.18, 5.59, 4.43], [7.92, 4.03, 6.29], [10.22, 4.28, 1.88], [7.92, 1.22, 5.45], [3.24, 2.2, 1.05], [4.49, 3.56, 2.82], [8.75, 5.75, 4.26], [0.11, 1.46, 7.93], [2.06, 2.06, 3.94], [8.15, 7.99, 8.47], [7.49, 7.22, 6.08], [7.26, 4.85, 2.16], [9.59, 1.13, 0.12], [3.79, 6.26, 9.43], [10.34, 4.21, 7.73], [4.69, 7.96, 6.9], [1.11, 5.51, 10.56], [3.71, 1.81, 6.43], [9.47, 9.7, 6.58], [10.04, 0.64, 3.7], [7.33, 6.37, 10.69]], "O": [[4.19, 10.51, 8.02], [5.81, 1.84, 8.2], [3.49, 5.96, 3.55], [1.26, 9.68, 7.83], [10.13, 6.6, 8.98], [8.2, 5.13, 8.73], [1.66, 6.03, 7.9], [5.39, 8.6, 9.16], [4.08, 4.32, 5.43], [1.83, 3.58, 6.68], [4.11, 3.92, 8.05], [3.24, 1.74, 9.22], [0.86, 5.76, 4.28], [1.53, 7.1, 2.15], [8.4, 2.87, 3.61]], "Si": [[8.65, 3.91, 7.87], [8.1, 7.61, 0.85], [2.77, 2.92, 2.65], [7.43, 6.5, 9.0], [10.19, 2.03, 9.49], [6.9, 8.87, 3.18], [4.65, 4.89, 4.03], [1.06, 9.43, 9.41], [7.16, 1.38, 8.99], [8.63, 2.81, 5.27], [8.29, 0.8, 3.71], [8.47, 9.43, 9.4], [2.81, 0.95, 5.17], [4.73, 9.74, 3.56], [6.04, 8.15, 5.84], [2.18, 1.64, 10.45], [9.87, 9.7, 3.44], [4.55, 3.29, 1.12], [4.82, 4.9, 9.14], [0.08, 6.87, 10.4], [5.29, 9.41, 7.71], [2.13, 6.36, 9.46], [6.8, 10.52, 1.03], [8.7, 3.87, 2.19], [10.57, 10.53, 0.42], [7.03, 4.74, 0.5], [0.13, 7.93, 2.13], [0.27, 10.68, 7.0], [7.39, 6.06, 3.24], [7.94, 10.63, 6.62], [1.94, 5.77, 3.03], [8.09, 1.74, 0.69], [4.82, 7.22, 8.44], [10.24, 6.58, 4.67], [0.38, 2.93, 6.94], [0.73, 4.17, 0.82], [4.24, 1.35, 7.99], [8.9, 7.99, 6.88], [3.43, 3.49, 6.62], [0.46, 1.55, 4.5], [7.55, 5.56, 5.53], [0.05, 5.88, 7.68]]}}, "density": {"method": "The volume that VASP's r²SCAN+rVV10 gave after the learned potential's quench.", "known_error": "It was 4% from the measured density (root mean square) in 45 oxide glasses and dense films.", "g_per_cm3": 2.75}, "thermal_conductivity": {"method": "Calculated by the harmonic theory of Allen and Feldman, in r²SCAN+rVV10 without spin, by our plane-wave PAW DFT code. That relaxed the cell's atoms again at its volume, to 0.003 eV/Å, and found its force constants by perturbation theory, at 500 eV and Γ. They were interpolated to 4×4×4 wavevectors, with the long-ranged forces of the Born charges. A mode's diffusivity sums its couplings to the others by the heat flux, and we gave that sum's delta function a Gaussian's standard deviation of 1.8 meV, which is four spacings of the lower half of the modes. The modes have Bose–Einstein statistics, and the structure is frozen at every temperature. Anharmonicity, the long free paths of sound waves, any electrons' heat and a film's interfaces are left out.", "known_error": "It usually reads low, and it failed its check on films. For about 55 bulk oxide glasses at room temperature, it gave a median 0.8 of the measured value, and 0.65 to 1.1 for eight in ten. About a quarter of those were measured as diffusivities, which we multiplied by our own heat capacities. For 19 oxide and nitride films the median was 0.8 too, but that range was 0.5 to 1.6, and it predicted the changes between one laboratory's films no better than assuming none. In–Zn and In–Ga–Zn oxides read 0.45 to 0.75, and no oxide of Hf or Zr could be checked. Other temperatures are nearly unchecked, and the cold values can be much lower still, as Si₃N₄'s was at 100 K.", "cautions": ["Some of these results are doubtful; see the notes after them."], "at_300_k_w_per_m_k": 1.22, "along_x_y_and_z_at_300_k_w_per_m_k": [1.03, 1.29, 1.33], "by_temperature_w_per_m_k": {"100 K": 0.448, "150 K": 0.722, "200 K": 0.935, "250 K": 1.1, "300 K": 1.22, "400 K": 1.38, "500 K": 1.48, "600 K": 1.55}, "notes_on_the_results": {"cautions": ["In this cell, halving or doubling the Gaussian changes the value at 100 K by 11%."]}}, "dielectric_response": {"method": "Perturbation theory in r²SCAN+rVV10 by our DFT code, on a shifted 2×2×2 mesh, with the ions' part from the harmonic modes at Γ. One soft mode can dominate that part in a cell.", "known_error": "These weren't themselves checked against measurements. In 356 oxide cells both constants were a median 2% above those of a method in VASP, whose static constant erred by about 25% against measured oxides. That one was 1.6 to 1.8 times too high for five of nine films with much La or Zr, and only 0.4 to 0.6 of the four highest measured constants, those of Nb₂O₅, SrTa₂O₆, LaLuO₃ and a bismuth borate.", "electronic_dielectric_constant": 3.5, "static_dielectric_constant": 6.95, "mean_born_charges_e": {"N": -2.3, "O": -1.94, "Si": 3.22}}, "run_times": ["r²SCAN+rVV10 relaxation, perturbation theory with a field and Allen–Feldman sums in our DFT code (103 atoms): 457 s on 16 vCPUs (AMD EPYC)."]}